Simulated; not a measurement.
{"formula": "Bi3CuO6", "space_group": "P2/m", "property": "surface energy and band edges", "of": {"face": "(1 1 0)", "termination": "O, with O at 0.25 Å and BiO at 0.55 Å beneath it as cut"}, "method": {"name": "r²SCAN on a slab, with HSE06 for the band edges that are marked so", "program": "dft", "known_error": "In our tests on ten faces, ionisation energies were on average 0.4 eV off in HSE06 and 0.8 in r²SCAN, and up to 1.1 and 1.7 too low (MgO), and seven faces' affinities 0.3 and 0.4 eV off on average, and up to 0.9 and 1.2; the surface energy is untested."}, "notes": ["The band edges are the crystal's own, and leave out the face's states in the gap.", "The slab is bare and stoichiometric. A learned potential (PET-OMat) chose its cut and starting positions, from which r²SCAN relaxed it, with its middle held. A reconstruction may have been missed.", "The remaining notes are on the crystal's structure and ground state.", "r²SCAN binds monovalent Cu in oxides too weakly against divalent Cu and the metal, by about 0.1 eV for each Cu atom in our test against measurement. So it makes Cu₂O unstable against CuO and Cu, though the real one is stable.", "r²SCAN puts Cu's and Ag's filled d levels too high, so such a compound's gap is typically 0.8 to 1.5 eV too narrow, and can close."], "caution": "Some of these results are doubtful; see the notes after them.", "structure": {"cell": {"a": 3.979, "b": 5.561, "c": 6.758, "beta": 102.42}, "sites": [["Bi", "1a", 0, 0, 0], ["Bi", "2n", 0.3716, 0.5, 0.7267], ["Cu", "1c", 0, 0, 0.5], ["O", "2j", 0.5, 0.2643, 0], ["O", "4o", 0.0799, 0.233, 0.3221]], "relaxed_in": "r²SCAN", "starting_structure": "a calculated one, made by putting other elements into a structure from the Materials Project or the Crystallography Open Database and relaxing it with the learned potential PET-OMat", "slab": {"atoms": 60, "thickness_A": 19.1, "surface_cell": {"a": 6.76, "b": 6.84, "gamma": 97.2}}}, "values": {"surface_energy_J_per_m2": 0.43, "ionisation_energy_eV": 5.71, "electron_affinity_eV": 4.98, "ionisation_energy_hse06_eV": 6.23, "electron_affinity_hse06_eV": 4.75, "gap_at_face_eV": 0.42, "filled_surface_states_above_valence_top_eV": 0.3, "tensile_surface_stress_averaged_over_directions_N_per_m": 0.0, "outer_atoms_move_out_from_slab_middle_A": {"O": -0.38}}, "ground_state": {"method": "r²SCAN", "program": "dft", "energy_above_hull_meV_per_atom": 56, "magnetic_order": "none"}, "notes_on_the_results": {"notes": ["The surface stress isn't converged with thickness: a thinner slab gives -0.4 N/m.", "The cut breaks 8.7 Bi–O (2.30 to 2.47 Å) bonds per nm², besides 4.4 Bi–O (2.72 Å) contacts, for the two new faces together.", "The values leave out spin–orbit coupling, which takes the crystal's gap from 0.73 to 0.71 eV, and can move both band edges.", "The remaining notes are on the crystal's structure and ground state.", "The crystal's relaxation began in space group P-1 with 10 atoms in the primitive cell, and ended within 0.03 Å of the higher symmetry of space group P2/m."]}, "run_times": {"this_property": ["The learned potential PET-OMat, first guess at the structure, which DFT may not use (10 atoms): 10 s on 4 vCPUs (AMD EPYC).", "The learned potential PET-OMat, screening and relaxations of candidate slabs, 3 runs (at most 128 atoms): from 55 s (1 face) to 6.3 min (13 faces) on 16 vCPUs, summing to 8.9 min.", "r²SCAN relaxation in a fixed cell, 5 runs (cell with vacuum): from 39 s (40 atoms, 16 k-points, 8 steps) to 3.3 min (100 atoms, 8 k-points, 13 steps) on 16 vCPUs (AMD EPYC), summing to 7.4 min.", "r²SCAN single point, 9 runs: from 9 s (10 atoms, 275 k-points) to 86 s (100 atoms, 18 k-points, cell with vacuum) on 16 vCPUs (AMD EPYC), summing to 4.8 min.", "r²SCAN single point with band energies, 2 runs (cell with vacuum): 90 s (60 atoms, 25 k-points, bands at 20 k-points) and 3.4 min (100 atoms, 18 k-points, bands at 22 k-points) on 16 vCPUs (AMD EPYC).", "r²SCAN single point with band energies, 2 runs (10 atoms, bands at 1 k-point): 12 s (108 k-points) and 13 s (128 k-points) on 4 vCPUs (AMD EPYC).", "HSE06 single point with band energies (10 atoms, 108 k-points, bands at 7 k-points): 37 s on 16 vCPUs (AMD EPYC).", "HSE06 single point (40 atoms, 9 k-points, cell with vacuum): 20 min on 16 vCPUs (AMD EPYC).", "Together these used 13 vCPU-hours.", "These runs were for 3 cuts of its faces together."]}}